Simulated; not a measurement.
{"formula": "C4H9B5La2O15", "space_group": "Cc", "property": "refractive index and optical absorption", "method": {"name": "r²SCAN+rVV10 by independent particles, moved to HSE06's gap, without excitons, local fields, phonons or spin–orbit coupling", "program": "dft", "known_error": "In our tests on 54 crystals with direct gaps over 1.2 eV, it missed the refractive index measured below the gap by 3% on average, while Abbe numbers were about a quarter too high, and absorption near the edge was often only half the measured."}, "notes": ["r²SCAN+rVV10 misplaces the f levels of La, so the transitions from or to them are unreliable.", "The onsets share the error of HSE06's gap. In our tests on 19 crystals other than halides to which it gave over 6 eV, HSE06 missed the measured gap, mostly an edge of absorption, by 0.65 eV on average, and was usually too narrow.", "The remaining notes are on the crystal's structure and ground state.", "The gap in r²SCAN+rVV10 is typically 20 to 30% too narrow, by our tests."], "structure": {"cell": {"a": 10.651, "b": 19.96, "c": 6.47, "beta": 90.55}, "sites": [["La", "4a", 0.0085, 0.0686, -0.001], ["La", "4a", 0.2356, 0.2667, 0.3295], ["H", "4a", 0.0846, 0.4212, 0.0905], ["H", "4a", 0.1464, 0.5009, 0.0187], ["H", "4a", 0.202, 0.4272, 0.8986], ["H", "4a", 0.2769, 0.051, 0.4747], ["H", "4a", 0.3112, 0.0629, 0.7004], ["H", "4a", 0.39, 0.1493, 0.5185], ["H", "4a", 0.4632, 0.1692, 1.0644], ["H", "4a", 0.4708, 0.0901, 0.9317], ["H", "4a", 0.4613, 0.0932, 0.2047], ["B", "4a", -0.002, 0.2584, 0.0343], ["B", "4a", 0.0042, 0.1938, 0.6928], ["B", "4a", 0.0282, 0.0966, 0.455], ["B", "4a", 0.1767, 0.2725, 0.7978], ["B", "4a", 0.4097, 0.2999, 0.8442], ["C", "4a", 0.1684, 0.4482, 0.0444], ["C", "4a", 0.2726, 0.4419, 0.2002], ["C", "4a", 0.2904, 0.1145, 0.0512], ["C", "4a", 0.4311, 0.1175, 0.0611], ["O", "4a", 0.0016, 0.2458, 0.2533], ["O", "4a", 0.0447, 0.1241, 0.6496], ["O", "4a", 0.0803, 0.0392, 0.3904], ["O", "4a", 0.1113, 0.238, 0.6485], ["O", "4a", 0.1267, 0.2849, 0.9865], ["O", "4a", 0.2223, 0.1557, 0.1487], ["O", "4a", 0.2403, 0.0684, 0.9449], ["O", "4a", 0.2707, 0.3957, 0.3352], ["O", "4a", 0.2896, 0.295, 0.7328], ["O", "4a", 0.3449, 0.068, 0.561], ["O", "4a", 0.3634, 0.483, 0.1957], ["O", "4a", 0.3968, 0.2875, 0.0647], ["O", "4a", 0.4004, 0.1954, 0.4655], ["O", "4a", 0.4525, 0.3697, 0.8143], ["O", "4a", 0.4726, 0.3033, 0.4115]], "relaxed_in": "r²SCAN+rVV10", "starting_structure": "a measured one from the Crystallography Open Database"}, "values": {"refractive_index_at_long_wavelengths": 1.63, "electronic_permittivity": 2.67, "refractive_index_at_589_nm": 1.65, "refractive_index_at_589_nm_by_polarisation": {"at 32° from a": 1.64, "along b": 1.65, "at 33° from c": 1.65}, "birefringence_at_long_wavelengths": 0.011, "birefringence_at_589_nm": 0.012, "abbe_number": 66, "onset_of_direct_absorption_at_1_per_μm_eV": 6.64, "onset_above_band_gap_eV": 0.07, "onset_of_direct_absorption_at_10_per_μm_eV": 7.23, "direct_absorption_at_589_nm_per_μm": 0, "efficiency_of_an_ideal_solar_cell_0.5_μm_thick_by_direct_absorption_percent": 0.0}, "ground_state": {"method": "r²SCAN+rVV10", "program": "dft", "energy_above_hull_meV_per_atom": 41, "magnetic_order": "none"}, "notes_on_the_results": {"notes": ["Every transition is moved up by 1.42 eV, which makes the least direct gap 6.64 eV, as in HSE06. The band gap in HSE06 is 6.57 eV, and without phonons nothing is absorbed between the two.", "The transition across r²SCAN+rVV10's least direct gap, at Γ, is forbidden or nearly so: its Kane energy 2|p|²/m is under 0.01 eV. The first transition at that point whose mean Kane energy is 1 eV or more lies 1.28 eV higher.", "Some polarisation reaches 1 per μm at 6.64 eV, and at 6.92 eV all of them do, a spread of 0.28 eV. The first polarisation lies at 18° from a and the last at 32° from a, 14° apart. In between, the strongest absorption falls back to 1.1 per μm, at 6.80 eV.", "Up to 14 eV, the mean ε₂, smoothed by 0.1 eV, has peaks of 1.5 at 8.0 eV and 2.9 at 10.4 eV."]}, "run_times": {"this_property": ["HSE06 single point with band energies (70 atoms, 9 k-points, bands at 7 k-points): 96 s on 16 vCPUs (AMD EPYC).", "r²SCAN+rVV10 single point with independent-particle optics (70 atoms, 24 k-points, 12-point k-mesh for the optics, 368 bands, k·p interpolation between the k-points): 53 s on 16 vCPUs (AMD EPYC).", "r²SCAN+rVV10 single point with independent-particle optics (70 atoms, 24 k-points, 1 k-point for the optics, 161 empty bands): 74 s on 16 vCPUs (AMD EPYC).", "Together these used 59 vCPU-minutes."]}}